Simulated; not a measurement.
{"formula": "Rb2CuCl4", "space_group": "Cmce", "property": "relaxed structure and ground state", "method": {"name": "r²SCAN+rVV10", "program": "dft", "in_general": "The crystal is relaxed with density functional theory in a plane-wave PAW code, using r²SCAN+rVV10, with spin. That is r²SCAN, a meta-GGA functional, with the nonlocal rVV10 term for dispersion forces. DFT starts from a learned potential's guess (PET-MAD or PET-OMat) where that lies near the starting structure, and from the starting structure too where the guess goes far. A few collinear magnetic orders are tried wherever a moment survives, and the relaxation keeps the starting symmetry unless such an order lowers it. All this is at 0 K, for perfectly ordered crystals, without zero-point energy, spin–orbit coupling or a Hubbard U."}, "values": {"volume_Å3_per_atom": 27.52, "density_g_per_cm3": 3.24, "formation_energy_eV_per_atom": -1.693, "cohesive_energy_eV_per_atom": 3.27, "band_gap_eV": 0.67, "least_direct_gap_eV": 1.15, "magnetic_order": "ferromagnetic", "net_spin_moment_μB_per_formula_unit": 1.0, "largest_atomic_spin_moment_μB": 0.59}, "structure": {"cell": {"a": 15.575, "b": 7.033, "c": 7.034}, "sites": [["Rb", "8d", 0.3603, 0, 0], ["Cu", "4a", 0, 0, 0], ["Cl", "8d", 0.1518, 0, 0], ["Cl", "8f", 0, 0.2285, 0.2285]], "relaxed_in": "r²SCAN+rVV10", "starting_structure": "a measured one from the Crystallography Open Database", "before_relaxation": {"space_group": "Cmce", "cell": {"a": 15.534, "b": 7.197, "c": 7.187}, "sites": [["Rb", "8d", 0.3584, 0, 0], ["Cu", "4a", 0, 0, 0], ["Cl", "8d", 0.1496, 0, 0], ["Cl", "8f", 0, 0.234, 0.232]]}}, "measured": ["Measured at an unlisted temperature: a = 15.534 Å, b = 7.197 Å and c = 7.187 Å (Witteveen et al., Materials Research Bulletin 9, 345, 1974; COD 1528214). The relaxed volume is 4.1% smaller. In the measured cell, the relaxed fractional coordinates put every atom within 0.05 Å of its measured place."], "notes_on_the_results": {"notes": ["Relaxed Rb₂CuCl₄: space group Cmce, 14 atoms in the primitive cell, 27.52 Å³ per atom, 3.24 g/cm³", "Neighbours: Rb has 9 Cl (1 at 3.25, 4 at 3.31 and 4 at 3.52 Å). Cu has 6 Cl (2 at 2.27, 2 at 2.36 and 2 at 2.70 Å) [CuCl₆ octahedron, uneven bonds]. Cl1 has 1 Cu at 2.36 Å and 5 Rb (1 at 3.25 and 4 at 3.52 Å). Cl2 has 2 Cu at 2.27 and 2.70 Å (180° apart) and 4 Rb at 3.31 Å.", "Formation energy: −1.693 eV per atom, from bcc Rb (space group Im-3m), fcc Cu (space group Fm-3m) and Cl₂ molecules.", "Magnetism: undecided, since the lowest states are too close to rank with confidence. One has opposed spins and no net moment, and the results here are for another, which is ferromagnetic, with a net moment of 1.00 μB per formula unit (μ₀M = 0.060 T). The pairs that Cl bridges at over 140° are Cu–Cl–Cu at 4.97 Å (180°). The moments within atomic spheres, whose radii are about 0.4 of each atom's shortest bond and so grow with it, are Cu 0.59, Cl1 0.09, Cl2 0.08 μB.", "No state is clearly lower than this one, of those found from ten collinear starts. On the structure relaxed from parallel spins, rougher runs with fewer k-points give the states these energies in meV per Cu, by the share of Cu–Cu pairs that are opposed: none at 4.97 Å and all at 8.54 Å, −0.2; parallel, 0; 1/4 at 4.97 Å and 1/4 at 8.54 Å, +4.2; half at 4.97 Å and none at 8.54 Å, +8.1; all at 4.97 Å and all at 8.54 Å, +27. With the full k-points, and relaxed only where that promised a gain, the best other state lies 0.2 meV per Cu lower. That is within these runs' error, and here parallel spins are shown. The list leaves out further states, from +8.1 up.", "Band gap (r²SCAN+rVV10): 0.67 eV, from the top of the valence bands at the zone-boundary point k = (1, 0, 0) in the majority spin to the bottom of the conduction bands at a point near k = (0, 0.53, 0) in the other. The least direct gap within one spin is 1.15 eV, at a point near k = (1, 0.39, 0). Here k is in the reciprocal axes of the conventional cell."]}, "run_times": {"this_calculation": ["r²SCAN+rVV10 single point, 5 runs (14 atoms): from 10 s (36 k-points, light settings) to 23 s (36 k-points, spin-polarised) on 4 vCPUs (AMD EPYC), summing to 80 s.", "r²SCAN+rVV10 single point, 12 runs (spin-polarised): from 5 s (14 atoms, 4×4×4 k-mesh, light settings) to 29 s (56 atoms, 16 k-points, light settings) on 16 vCPUs, summing to 3.2 min.", "r²SCAN+rVV10 relaxation (14 atoms, 75 k-points, spin-polarised, 7 steps): 14 s on 16 vCPUs (AMD EPYC).", "r²SCAN+rVV10 single point with band energies, 5 runs (14 atoms, 120 k-points, spin-polarised): from 9 s (bands at 22 k-points) to 18 s (bands at 64 k-points) on 16 vCPUs (AMD EPYC), summing to 62 s.", "Together these used 77 vCPU-minutes."]}}